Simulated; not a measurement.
{"material": "amorphous Zr₂Al₂O₇", "defect": "Nb in place of Al", "method": "These results are calculated by density functional theory, in the hybrid HSE06 unless a key names another functional. The film is modelled by 6 periodic cells, with no surface, which were chosen from 8 for a low energy and a wide gap. First the learned potential PET-MAD-S 1.6 quenched them from the melt at about 60 K/ps, with springs to keep hot anions from pairing. r²SCAN then aged each by keeping whichever of over 100 local disturbances lowered it, and r²SCAN+rVV10 relaxed it to zero stress. Plain r²SCAN then relaxed its atoms once more. Each site is a random Al atom of a cell. The film only relaxes about the defect, and isn't melted or annealed with it, so an impurity that was there during growth may be bonded otherwise. Our plane-wave PAW DFT code relaxed each charge at fixed volume and spin, first in r²SCAN (500 eV) from distorted starts and from the neighbouring charges' structures, and then in HSE06 (450 eV) from the best of those, at Γ. Spin–orbit coupling and zero-point motion are left out. Charged cells have Kumagai and Oba's correction, and vertical levels that of Gake et al., both in our own code, with the film's dielectric constants from perturbation theory in r²SCAN, at Γ in one to three of its cells.", "known_error": "In our tests, mostly on vacancies, H and main-group guests in oxides and nitrides, a site's thermodynamic level in HSE06 moved by 0.05 eV in VASP at the same structures (root mean square), by 0.2 in a cell four times as large, and by 0.2 with 60% more starts, which moved a mean of six sites by 0.1. Most hardly moved, and a few by 1 eV or more. Those starts moved HSE06's vertical levels by 0.4 eV, and formation energies in both HSE06 and r²SCAN by 0.2, apart from two sites in Si₃N₄. Where we compared them, HSE06's gaps of such cells lay from about 1.5 eV under measured ones (SiO₂ and AlN) to about 1 over (Nb₂O₅), so whether a level near an edge is in a real film's gap isn't settled.", "check_against_measurements": "In HSE06, eleven vertical levels in amorphous oxides were 0.9 eV from measured absorption, photoemission and detrapping energies (root mean square), which misses our bar of 0.6, though an absorption also has the attraction that these leave out. The error in a change was 1.2 eV, against 2.1 for predicting none. HSE06's thermodynamic levels in two silicate glasses failed against redox potentials in melts: under 80% of pairs were in order, and changes were worse than predicting none. A melt compensates each charge and these cells don't, and the errors follow the defect's charge, by about 1 eV for each unit.", "definitions": "A level is the Fermi level at which two relaxed charges are equal in energy, whatever barrier lies between them. A vertical level keeps the atoms of its first charge, and has no attraction between electron and hole. Each method's edges are its own highest filled and lowest empty levels of the same cell with nothing added. They can be tail states, and they and the film's own traps can lie on the miscoordinated atoms that a fast quench leaves. U is the level at which a charge gains an electron less that at which it loses one. It is given only at sites where every carrier is on or beside the defect, and the spin on the Nb changes in both steps with no bond between anions made or broken, so its mean needn't be the difference of the mean levels. A carrier counts as spread if under about half of it lies in a sphere of 15 atoms' volume. So small a cell can't hold a shallow, hydrogen-like state. A state with no unpaired electron is spin-restricted. Each method has its own state of each charge, which is the lowest that it found, except that one with a spread carrier has to be 0.7 eV lower to count, and one with a carrier trapped elsewhere 0.5 eV. Charges that weren't tried can be lower, as the film itself can trap further carriers. A bond is any contact within 0.45 Å of the covalent radii's sum that no third atom bridges at over 80°. Formation energies have the Fermi level at the method's own valence edge, and exchange atoms with bcc Nb and fcc Al. They leave out what the glass itself gained, where undoing the defect shows a gain. If the Nb held all the change, its formal valence would be the charge plus 3. An atom's spin or share is that in its Voronoi cell.", "charges_tried": ["+2", "+1", "0", "−1"], "site": "6 of 6", "place_angstrom": [7.13, 10.67, 3.68], "bonds_of_the_Al_that_was_there_in_r2scan": "O at 1.78, O at 1.83, O at 1.86, O at 1.87, O at 1.92 Å", "the_host_cells_atoms_by_number_of_bonds_in_r2scan": {"Al": {"4": 12, "5": 7, "6": 1}, "O": {"2": 2, "3": 62, "4": 5, "5": 1}, "Zr": {"5": 2, "6": 11, "7": 6, "8": 1}}, "structure_before_relaxing_made_from_the_r2scan_host": {"lattice_angstrom": [[11.048, -0.117, -0.36], [-0.117, 11.041, 0.111], [-0.36, 0.111, 11.042]], "positions_angstrom": {"Al1": [9.02, 8.22, 4.74], "Al2": [2.65, 10.62, 2.35], "Al3": [5.67, 11.03, 6.75], "Al4": [3.94, 6.44, 6.28], "Al5": [9.62, 8.71, 8.34], "Al6": [8.91, 4.61, 0.63], "Al7": [0.46, 10.47, 6.82], "Al8": [2.37, 8.99, 0.42], "Al9": [9.7, 0.18, 9.19], "Al10": [9.42, 9.19, 0.56], "Al11": [5.94, 4.72, 7.82], "Al12": [8.61, 5.56, 3.72], "Al13": [2.95, 0.6, 6.79], "Al14": [5.96, 3.73, -0.02], "Al15": [3.17, 3.67, 6.39], "Al16": [4.29, 1.49, 4.34], "Al17": [1.43, 1.29, 10.84], "Al18": [8.94, 4.15, 6.28], "Al19": [6.25, 3.6, 3.49], "O20": [9.26, 1.82, 7.86], "O21": [4.35, 4.64, -0.03], "O22": [7.74, 8.59, 0.64], "O23": [0.22, 1.42, 3.34], "O24": [2.82, 5.28, 5.41], "O25": [0.23, 1.05, 9.61], "O26": [1.49, 5.88, 9.6], "O27": [1.78, 10.68, 0.77], "O28": [10.72, 8.59, 4.51], "O29": [8.55, 9.6, 3.78], "O30": [1.68, 7.55, 1.0], "O31": [3.62, 2.22, 7.44], "O32": [5.72, 3.59, 1.79], "O33": [7.41, 3.96, 7.15], "O34": [0.45, 3.9, 3.93], "O35": [10.13, 4.37, 7.55], "O36": [9.65, 5.37, 5.15], "O37": [1.59, 2.4, 1.07], "O38": [5.91, 9.32, 3.54], "O39": [2.02, 10.0, 6.14], "O40": [4.87, 10.57, 10.47], "O41": [3.09, 2.7, 4.82], "O42": [5.23, 8.0, 10.44], "O43": [5.68, 3.58, 9.15], "O44": [5.26, 7.21, 1.98], "O45": [4.41, 4.82, 7.06], "O46": [6.75, -0.06, 1.81], "O47": [1.39, 3.78, 6.79], "O48": [5.86, 2.08, 4.12], "O49": [8.96, 2.95, 1.48], "O50": [6.36, 1.15, 7.88], "O51": [6.65, 2.02, -0.24], "O52": [7.15, 5.06, 0.29], "O53": [8.7, 8.13, 6.46], "O54": [7.9, 3.97, 3.88], "O55": [1.0, 6.65, 3.8], "O56": [8.74, 3.92, 9.99], "O57": [5.43, 5.19, 3.74], "O58": [5.74, 6.82, 6.0], "O59": [4.36, 0.34, 5.65], "O60": [9.51, 10.76, 1.37], "O61": [3.49, 7.51, 7.73], "O62": [1.48, 9.86, 3.4], "O63": [1.16, 7.09, 6.46], "O64": [2.97, 2.02, 10.27], "O65": [9.52, 2.61, 5.52], "O66": [2.39, 8.85, 9.79], "O67": [6.97, 10.97, 5.52], "O68": [7.81, 7.06, 4.05], "O69": [10.34, 8.38, 1.8], "O70": [2.74, 4.47, 2.14], "O71": [0.64, 3.54, 9.71], "O72": [1.23, 1.02, 7.15], "O73": [7.97, 8.18, 8.98], "O74": [3.69, 7.66, 4.8], "O75": [0.21, 9.27, 8.04], "O76": [6.46, 6.23, 8.55], "O77": [0.48, 5.0, 0.7], "O78": [8.52, 1.05, 3.35], "O79": [5.72, 9.39, 7.47], "O80": [10.39, -0.08, 5.23], "O81": [10.4, 7.07, 8.55], "O82": [3.71, 9.41, 1.6], "O83": [3.69, 10.89, 8.27], "O84": [8.41, 0.96, 10.11], "O85": [9.07, 6.34, 10.84], "O86": [3.33, 1.05, 2.92], "O87": [9.8, 9.58, 10.03], "O88": [9.45, 5.4, 2.22], "O89": [9.04, 10.43, 7.76], "Zr90": [1.86, 2.72, 3.06], "Zr91": [5.63, 7.43, 3.99], "Zr92": [5.73, 9.27, 1.1], "Zr93": [1.75, 8.39, 4.85], "Zr94": [8.14, 1.14, 1.0], "Zr95": [4.26, 9.05, 9.01], "Zr96": [6.95, 7.81, 7.28], "Zr97": [9.71, 2.69, 3.41], "Zr98": [2.29, 4.18, 0.01], "Zr99": [0.23, 2.64, 8.04], "Zr100": [0.19, 6.7, 1.95], "Zr101": [4.57, 1.44, 9.24], "Zr102": [10.38, 5.26, 9.42], "Zr103": [4.54, 5.3, 1.92], "Zr104": [7.62, 2.53, 8.98], "Zr105": [0.82, 5.32, 5.46], "Zr106": [10.43, 10.3, 3.2], "Zr107": [8.82, 0.69, 6.12], "Zr108": [1.4, 7.54, 8.45], "Zr109": [7.1, 7.05, 10.41], "Nb110": [7.13, 10.67, 3.68]}}, "gap_in_hse06_ev": 5.43, "gap_in_r2scan_ev": 4.22, "levels": [{"charges": "+2/+1", "above_valence_edge_in_hse06_ev": 3.35, "below_conduction_edge_in_hse06_ev": 2.08, "above_valence_edge_in_r2scan_ev": 2.68}, {"charges": "+1/0", "above_valence_edge_in_hse06_ev": 4.1, "below_conduction_edge_in_hse06_ev": 1.33, "above_valence_edge_in_r2scan_ev": 3.32}, {"charges": "0/−1", "above_valence_edge_in_hse06_ev": 4.99, "below_conduction_edge_in_hse06_ev": 0.44, "above_valence_edge_in_r2scan_ev": 4.05}], "vertical_levels": [{"from_charge": "+2", "to_charge": "+1", "above_valence_edge_in_hse06_ev": 4.39, "below_conduction_edge_in_hse06_ev": 1.05}, {"from_charge": "+1", "to_charge": "+2", "above_valence_edge_in_hse06_ev": 2.26, "below_conduction_edge_in_hse06_ev": 3.17}, {"from_charge": "+1", "to_charge": "0", "above_valence_edge_in_hse06_ev": 5.08, "below_conduction_edge_in_hse06_ev": 0.35}, {"from_charge": "0", "to_charge": "+1", "above_valence_edge_in_hse06_ev": 3.04, "below_conduction_edge_in_hse06_ev": 2.4}, {"from_charge": "−1", "to_charge": "0", "above_valence_edge_in_hse06_ev": 3.87, "below_conduction_edge_in_hse06_ev": 1.57}], "u_by_charge_in_hse06_ev": {"+1": 0.75, "0": 0.89}, "states_in_hse06": [{"charge": "+2", "unpaired_electrons": 0, "lowest_of_the_charges_tried_at_fermi_levels": "below 3.35 eV", "formation_energy_in_r2scan_ev": -3.14, "correction_included_in_hse06_ev": 0.8, "bonds_of_the_added_Nb": "O at 1.88, O at 1.91, O at 1.95, O at 1.97, O at 1.99, O at 2.25 Å", "unpaired_electrons_tried_in_either_method": [0], "starts": {"HSE06": 1, "r²SCAN": 7}, "largest_force_ev_per_angstrom": 0.035, "relaxed_positions_of_atoms_that_moved_over_0.15_angstrom": {"Al3": [5.56, 11.02, 6.93], "Al9": [9.8, 0.13, 9.31], "O29": [8.44, 9.73, 3.87], "O41": [3.26, 2.8, 4.73], "O48": [5.93, 1.8, 3.85], "O67": [6.93, 11.08, 5.71], "O69": [10.24, 8.35, 1.91], "O78": [8.51, 1.12, 3.21], "O83": [3.9, 10.89, 8.13], "Zr92": [5.68, 9.24, 0.95], "Zr97": [9.76, 2.83, 3.38], "Zr107": [8.86, 0.71, 6.27], "Nb110": [6.94, 10.9, 3.72]}}, {"charge": "+1", "unpaired_electrons": 1, "carriers": "on or beside the defect", "lowest_of_the_charges_tried_at_fermi_levels": "above 3.35 eV and below 4.10 eV", "formation_energy_in_r2scan_ev": -0.46, "correction_included_in_hse06_ev": 0.29, "bonds_of_the_added_Nb": "O at 1.96, O at 2.00, O at 2.00, O at 2.03, O at 2.06, O at 2.27 Å", "atoms_with_most_spin": [{"atom": "Nb110", "spin": 0.74}], "unpaired_electrons_tried_in_either_method": [1], "starts": {"HSE06": 1, "r²SCAN": 7}, "largest_force_ev_per_angstrom": 0.017, "relaxed_positions_of_atoms_that_moved_over_0.15_angstrom": {"Al3": [5.58, 11.04, 6.93], "O29": [8.46, 9.74, 3.96], "O30": [1.55, 7.62, 0.98], "O38": [5.82, 9.29, 3.4], "O41": [3.21, 2.76, 4.75], "O46": [6.67, -0.03, 1.61], "O48": [5.92, 1.86, 3.89], "O67": [6.95, 11.08, 5.75], "O78": [8.5, 1.17, 3.21], "O83": [3.88, 10.89, 8.15], "Nb110": [6.87, 10.92, 3.7]}}, {"charge": "0", "unpaired_electrons": 2, "carriers": "on or beside the defect", "lowest_of_the_charges_tried_at_fermi_levels": "above 4.10 eV and below 4.99 eV", "formation_energy_in_r2scan_ev": 2.86, "bonds_of_the_added_Nb": "O at 2.04, O at 2.06, O at 2.07, O at 2.12, O at 2.12, O at 2.27 Å", "atoms_with_most_spin": [{"atom": "Nb110", "spin": 1.39}], "other_minima": [{"uncorrected_energy_over_this_in_hse06_ev": 0.56, "unpaired_electrons": 0}], "unpaired_electrons_tried_in_either_method": [0, 2], "starts": {"HSE06": 2, "r²SCAN": 11}, "largest_force_ev_per_angstrom": 0.041, "relaxed_positions_of_atoms_that_moved_over_0.15_angstrom": {"Al3": [5.56, 11.03, 6.96], "O29": [8.47, 9.71, 3.91], "O38": [5.83, 9.23, 3.34], "O41": [3.22, 2.75, 4.76], "O46": [6.68, -0.05, 1.56], "O48": [5.94, 1.91, 3.94], "O50": [6.34, 1.16, 8.03], "O67": [6.94, 11.05, 5.83], "O69": [10.23, 8.31, 1.88], "O78": [8.71, 1.13, 3.19], "O83": [3.85, 10.89, 8.17], "Nb110": [6.88, 10.98, 3.71]}}, {"charge": "−1", "unpaired_electrons": 1, "carriers": "on or beside the defect", "lowest_of_the_charges_tried_at_fermi_levels": "above 4.99 eV", "formation_energy_in_r2scan_ev": 6.91, "correction_included_in_hse06_ev": -0.09, "bonds_of_the_added_Nb": "O at 2.02, O at 2.05, O at 2.09, O at 2.10, O at 2.21, O at 2.30 Å", "atoms_with_most_spin": [{"atom": "Nb110", "spin": 0.81}], "other_minima": [{"uncorrected_energy_over_this_in_hse06_ev": -0.33, "unpaired_electrons": 1, "carriers": "some trapped elsewhere in the film"}, {"uncorrected_energy_over_this_in_hse06_ev": -0.29, "unpaired_electrons": 3, "carriers": "some trapped elsewhere in the film"}], "unpaired_electrons_tried_in_either_method": [1, 3], "starts": {"HSE06": 3, "r²SCAN": 13}, "largest_force_ev_per_angstrom": 0.026, "relaxed_positions_of_atoms_that_moved_over_0.15_angstrom": {"Al3": [5.63, 11.06, 6.91], "O30": [1.52, 7.62, 0.93], "O38": [5.83, 9.2, 3.32], "O40": [4.72, 10.52, 10.42], "O46": [6.46, -0.06, 1.52], "O48": [5.94, 1.91, 3.92], "O50": [6.3, 1.16, 8.05], "O67": [6.99, 11.13, 5.77], "O78": [8.74, 1.14, 3.51], "Zr94": [8.14, 1.12, 1.22], "Nb110": [6.92, 10.98, 3.57]}}]}